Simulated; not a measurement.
{"material": "amorphous SiO₂/largely crystalline HfO₂ with an oxide layer of 75% Ce and 25% Sc", "family": "dipole layers between amorphous silica and largely crystalline hafnia", "design": {"dopant": "Ce", "codopant": "Sc", "share": 25}, "added_cations_1e14_per_cm2": {"Ce": 5.44, "Sc": 1.81}, "method": "Learned potentials made this structure. NEP89 quenched the two films, and PET-MAD relaxed them, and then, with every mass set to 25 u, melted the middle of the stack at 5000 K, held it at 3200 K for 4.5 ps, cooled it to 1400 K in 9 ps and then to 100 K, and relaxed it. r²SCAN at 500 eV (PAW, Γ point, dipole correction) then relaxed it for up to 12 steps, towards 0.12 eV/Å. Atoms tagged 0 stayed where the potentials put them, and those tagged 2 moved as one body. The undoped stacks' and crystalline oxides' values were calculated beforehand in the DFT code, with the same PAW files. A threshold shift is the vacuum step of a blank, which is the same stack with a layer of HfO₂, less this stack's.", "check_against_measurements": "This method missed its check: for six elements, differences between mean shifts were 0.32 V off, where 0.25 was allowed and predicting no change gives 0.44. That supports a large change's direction, and not its size. The other quantities are unchecked. No measured shift was compared for Ce. Measured with Sc alone, in other stacks: −0.05 V for a whole film of its oxide, with fixed charge taken out (Adachi et al., ECS Transactions 11(4), 157, 2007).", "limits": "There is no silicon channel, gate metal or fixed charge, and the layer was put at the interface by hand. The potentials have no explicit long-range electrostatics. PET-MAD's energies favour large dipoles more than r²SCAN's do, so it probably exaggerates differences between layers. The slab's free faces can set its gap. The melt's height is fixed by an assumed volume for each oxide, which the added thickness mostly repeats.", "note": "This is one small glass. Its step scatters from glass to glass by 0.6 to 1.2 V, depending on the layer, so only the mean of many is a prediction. A state's shares are as the DFT code divides it among the atoms, and another division would give other shares.", "zero_of_the_shifts": "The blank only adds HfO₂ to HfO₂, which should shift nothing, yet its vacuum step lies 0.26 ± 0.05 V from that of the stack with no layer, for an unknown cause. So the zero of these shifts is unsure by about that much, and those from the blank were mostly more negative than the measured ones.", "threshold_shift_of_all_cells_V": {"mean": -0.376, "standard_error": 0.057, "cells": 125, "mean_from_the_stack_with_no_layer": -0.111}, "r2SCAN": {"vacuum_step_hafnia_less_silica_eV": 0.154, "slab_gap_eV": 1.358, "highest_filled_state_shares": {"O": 0.94, "Si": 0.0, "Hf": 0.04, "Ce": 0.02, "Sc": 0.0}, "lowest_empty_state_shares": {"O": 0.04, "Si": 0.0, "Hf": 0.0, "Ce": 0.96, "Sc": 0.0}, "threshold_shift_V": -0.608, "largest_force_left_eV_per_angstrom": 0.076, "dopants": {"Ce": {"effective_coordination_number": 4.94, "oxygen_bond_angstrom": 2.234, "share_of_its_oxygens_on_Si": 0.27, "share_of_its_oxygens_on_Hf": 0.73}, "Sc": {"effective_coordination_number": 5.16, "oxygen_bond_angstrom": 2.109, "share_of_its_oxygens_on_Si": 0.2, "share_of_its_oxygens_on_Hf": 0.8}}, "Si_O_Si_bridges": 44, "oxygens_on_one_Si": 9, "O_O_bonds": 0}, "structure_from_the_learned_potentials": {"cell_angstrom": [10.5, 10.5, 30.0], "elements": "O O Si Si Si O O O Si O O Si O O Si O Si O Si Si O O O O O Si O Si O O O O Si O Si Si O O Si O O O O Si O O O O O O Si O O Si O O O O O O Si O Si O Si Si O O O Si Si O O O O O O O Hf O O Hf O Hf O Hf Hf O Hf O Hf Hf O O Hf O O O Hf O O O O O O Hf O O Hf O O Hf O O Hf O Hf O Hf O Hf Hf Hf O Hf O Hf O O O Hf O O O O O O O O O Hf O O Hf Ce O O O Ce O Sc O O Ce Ce O O Sc Ce O O Ce O O O O O", "tags": "11100011100110011011101000011110000000100010011110101111001111101011100022111121112122111221121122212221122111211111211112212211121212112211111211111111111111111111111", "positions_angstrom": [[4.715, 9.73, 11.249], [1.935, 7.38, 18.668], [0.781, 6.157, 11.4], [5.177, 0.056, 7.138], [10.236, 8.836, 7.524], [8.065, 0.122, 8.837], [3.067, 3.603, 12.38], [1.761, 0.214, 10.952], [6.616, 1.358, 12.479], [1.141, 4.42, 7.917], [4.697, 5.555, 5.957], [1.571, 3.263, 11.787], [9.726, 0.492, 11.032], [2.021, 5.082, 5.553], [1.091, 3.98, 6.351], [1.658, 6.797, 12.572], [2.221, 7.205, 16.982], [6.965, 6.523, 7.101], [9.045, 9.983, 9.97], [4.818, 4.928, 9.717], [1.216, 6.3, 9.833], [5.476, 10.496, 8.701], [8.106, 6.713, 9.507], [4.266, 1.364, 6.739], [8.49, 2.088, 7.108], [3.159, 6.142, 6.083], [2.283, 10.496, 5.767], [5.172, 0.406, 10.223], [9.283, 4.783, 16.937], [0.752, 2.084, 12.615], [5.134, 6.363, 10.445], [9.384, 10.019, 6.728], [2.674, 8.983, 6.281], [4.204, 9.258, 6.858], [2.622, 1.268, 6.751], [8.585, 3.684, 6.764], [8.774, 4.814, 7.945], [2.877, 6.382, 7.67], [2.365, 1.287, 9.888], [6.706, 0.15, 6.532], [2.934, 7.616, 5.399], [1.292, 8.655, 7.113], [1.662, 2.691, 10.277], [8.154, 0.487, 7.259], [1.854, 2.555, 6.173], [8.232, 8.896, 10.875], [3.23, 4.73, 9.571], [2.347, 7.522, 15.26], [5.276, 3.768, 10.734], [9.471, 7.399, 7.331], [4.703, 3.652, 12.244], [7.084, 4.106, 6.174], [7.275, 6.654, 11.974], [0.54, 0.494, 12.022], [6.469, 1.118, 10.872], [9.16, 5.649, 14.333], [10.009, 3.853, 5.918], [5.543, 4.683, 8.321], [3.914, 9.837, 13.965], [9.82, 6.87, 11.562], [8.377, 7.288, 10.977], [5.131, 5.193, 12.785], [4.977, 9.459, 12.857], [2.164, 1.002, 8.311], [5.668, 6.551, 11.975], [2.068, 5.464, 8.734], [4.094, 3.334, 17.664], [3.938, 1.452, 10.167], [5.4, 2.386, 12.918], [8.352, 6.4, 7.963], [6.032, 5.204, 6.847], [10.206, 9.215, 9.104], [9.276, 3.357, 22.956], [1.77, 10.217, 22.337], [9.835, 1.728, 21.01], [8.776, 0.997, 15.255], [9.285, 3.308, 19.198], [4.409, 3.922, 15.114], [3.213, 8.618, 22.786], [7.545, 0.431, 20.546], [4.403, 0.063, 18.128], [0.758, 4.526, 16.723], [9.854, 8.701, 24.601], [5.772, 3.776, 21.676], [1.801, 1.622, 24.262], [2.982, 1.581, 22.599], [8.488, 1.32, 19.091], [4.91, 5.773, 21.769], [7.179, 0.338, 16.291], [4.03, 3.399, 22.752], [8.587, 1.438, 22.752], [0.544, 0.043, 20.597], [7.314, 7.097, 19.126], [6.711, 4.773, 23.497], [5.833, 0.021, 21.617], [10.452, 8.627, 20.296], [9.667, 7.051, 22.715], [7.113, 7.764, 24.527], [5.838, 6.637, 23.576], [2.188, 10.223, 19.406], [9.781, 10.192, 22.461], [1.405, 3.573, 22.463], [1.882, 8.669, 24.416], [6.7, 2.135, 22.284], [9.903, 6.387, 19.034], [0.527, 6.944, 24.176], [1.624, 6.833, 22.477], [1.887, 1.868, 20.728], [5.899, 7.207, 20.544], [2.313, 5.198, 20.61], [1.793, 5.048, 24.485], [5.749, 3.184, 16.53], [8.043, 7.386, 16.658], [0.595, 6.702, 16.715], [7.744, 5.604, 15.781], [6.802, 4.781, 17.588], [8.62, 5.261, 22.717], [7.416, 4.708, 20.801], [0.509, 3.46, 20.44], [7.265, 3.685, 15.121], [0.871, 6.84, 20.474], [2.924, 5.194, 22.777], [0.413, 3.406, 24.157], [7.167, 1.951, 17.626], [8.283, 8.56, 23.122], [9.796, 1.44, 24.444], [3.554, 8.834, 19.103], [10.152, 5.144, 21.152], [10.216, 0.386, 18.726], [7.28, 10.354, 23.12], [3.512, 4.947, 18.947], [9.817, 5.231, 24.497], [6.345, 10.388, 13.173], [5.297, 8.409, 22.339], [7.354, 7.02, 22.056], [2.908, 8.1, 20.903], [3.842, 6.784, 23.837], [4.208, 0.041, 23.024], [5.424, 9.091, 20.003], [2.877, 5.65, 17.004], [8.304, 5.098, 18.953], [4.447, 1.275, 20.86], [1.528, 3.822, 18.584], [0.588, 10.29, 24.05], [0.534, 0.449, 15.55], [5.754, 6.326, 15.677], [5.465, 1.31, 15.801], [8.012, 2.069, 12.785], [9.459, 8.387, 18.061], [3.55, 8.3, 17.112], [4.129, 10.157, 15.947], [5.124, 7.795, 12.845], [0.612, 4.557, 11.757], [3.379, 1.621, 18.934], [3.69, 5.698, 14.734], [0.474, 10.1, 13.338], [4.705, 3.777, 19.989], [6.035, 7.545, 17.249], [0.377, 7.101, 14.431], [5.978, 9.218, 16.174], [1.411, 5.082, 14.85], [9.148, 3.07, 14.266], [2.357, 0.625, 16.372], [10.343, 9.044, 16.079], [0.286, 2.793, 15.72], [4.644, 6.687, 18.97], [7.975, 10.006, 17.94]]}, "structure_after_r2SCAN": {"cell_angstrom": [10.5, 10.5, 30.0], "elements": "O O Si Si Si O O O Si O O Si O O Si O Si O Si Si O O O O O Si O Si O O O O Si O Si Si O O Si O O O O Si O O O O O O Si O O Si O O O O O O Si O Si O Si Si O O O Si Si O O O O O O O Hf O O Hf O Hf O Hf Hf O Hf O Hf Hf O O Hf O O O Hf O O O O O O Hf O O Hf O O Hf O O Hf O Hf O Hf O Hf Hf Hf O Hf O Hf O O O Hf O O O O O O O O O Hf O O Hf Ce O O O Ce O Sc O O Ce Ce O O Sc Ce O O Ce O O O O O", "tags": "11100011100110011011101000011110000000100010011110101111001111101011100022111121112122111221121122212221122111211111211112212211121212112211111211111111111111111111111", "positions_angstrom": [[4.724, 9.766, 11.209], [1.762, 7.688, 18.519], [0.787, 6.172, 11.39], [5.177, 0.056, 7.138], [10.236, 8.836, 7.524], [8.065, 0.122, 8.837], [3.044, 3.634, 12.364], [1.76, 0.235, 10.938], [6.606, 1.427, 12.445], [1.141, 4.42, 7.917], [4.697, 5.555, 5.957], [1.557, 3.277, 11.779], [9.721, 0.54, 10.988], [2.021, 5.082, 5.553], [1.091, 3.98, 6.351], [1.681, 6.848, 12.525], [2.114, 7.416, 16.877], [6.965, 6.523, 7.101], [9.05, 9.994, 9.963], [4.818, 4.945, 9.719], [1.196, 6.296, 9.815], [5.476, 10.496, 8.701], [8.108, 6.723, 9.504], [4.266, 1.364, 6.739], [8.49, 2.088, 7.108], [3.159, 6.142, 6.083], [2.283, 10.496, 5.767], [5.17, 0.454, 10.205], [9.189, 4.948, 16.824], [0.755, 2.086, 12.608], [5.125, 6.401, 10.414], [9.384, 10.019, 6.728], [2.674, 8.983, 6.281], [4.204, 9.258, 6.858], [2.622, 1.268, 6.751], [8.585, 3.684, 6.764], [8.774, 4.814, 7.945], [2.877, 6.382, 7.67], [2.362, 1.313, 9.883], [6.706, 0.15, 6.532], [2.934, 7.616, 5.399], [1.292, 8.655, 7.113], [1.641, 2.712, 10.265], [8.154, 0.487, 7.259], [1.854, 2.555, 6.173], [8.254, 8.909, 10.883], [3.23, 4.736, 9.57], [2.235, 7.735, 15.168], [5.27, 3.807, 10.758], [9.471, 7.399, 7.331], [4.682, 3.71, 12.27], [7.084, 4.106, 6.174], [7.257, 6.68, 11.955], [0.524, 0.514, 11.987], [6.458, 1.182, 10.841], [9.072, 5.799, 14.261], [10.009, 3.853, 5.918], [5.543, 4.683, 8.321], [3.882, 9.924, 13.884], [9.816, 6.873, 11.563], [8.376, 7.3, 10.97], [5.094, 5.269, 12.766], [4.974, 9.525, 12.817], [2.164, 1.002, 8.311], [5.646, 6.604, 11.946], [2.068, 5.464, 8.734], [3.997, 3.543, 17.554], [3.934, 1.495, 10.141], [5.381, 2.43, 12.912], [8.352, 6.4, 7.963], [6.032, 5.204, 6.847], [10.206, 9.215, 9.104], [9.144, 3.567, 22.85], [1.638, 10.428, 22.231], [9.706, 1.94, 20.908], [8.7, 1.21, 15.182], [9.162, 3.509, 19.089], [4.287, 4.081, 14.982], [3.081, 8.828, 22.68], [7.416, 0.649, 20.438], [4.27, 0.266, 18.013], [0.658, 4.712, 16.645], [9.723, 8.911, 24.495], [5.651, 3.978, 21.599], [1.669, 1.833, 24.156], [2.85, 1.791, 22.493], [8.382, 1.526, 18.994], [4.782, 5.982, 21.669], [7.088, 0.534, 16.209], [3.898, 3.61, 22.646], [8.456, 1.648, 22.645], [0.422, 0.25, 20.501], [7.179, 7.277, 19.023], [6.58, 4.984, 23.39], [5.703, 0.226, 21.522], [10.329, 8.83, 20.189], [9.535, 7.261, 22.609], [6.982, 7.974, 24.421], [5.706, 6.848, 23.47], [2.077, 10.435, 19.331], [9.649, 10.403, 22.355], [1.274, 3.783, 22.356], [1.75, 8.879, 24.31], [6.56, 2.329, 22.189], [9.806, 6.578, 18.908], [0.395, 7.154, 24.07], [1.492, 7.043, 22.371], [1.76, 2.09, 20.628], [5.757, 7.416, 20.452], [2.184, 5.423, 20.474], [1.661, 5.258, 24.379], [5.628, 3.367, 16.42], [7.951, 7.562, 16.561], [0.488, 6.87, 16.596], [7.635, 5.791, 15.71], [6.714, 4.948, 17.489], [8.489, 5.471, 22.611], [7.296, 4.892, 20.702], [0.377, 3.66, 20.342], [7.146, 3.883, 14.999], [0.751, 7.043, 20.381], [2.792, 5.404, 22.671], [0.281, 3.616, 24.05], [7.055, 2.146, 17.519], [8.151, 8.771, 23.016], [9.665, 1.651, 24.338], [3.429, 9.052, 18.993], [10.019, 5.356, 21.038], [10.128, 0.619, 18.635], [7.148, 10.564, 23.014], [3.415, 5.139, 18.849], [9.685, 5.442, 24.391], [6.345, 10.45, 13.138], [5.166, 8.619, 22.233], [7.222, 7.234, 21.942], [2.798, 8.293, 20.792], [3.711, 6.994, 23.731], [4.077, 0.252, 22.918], [5.298, 9.294, 19.884], [2.756, 5.858, 16.922], [8.187, 5.3, 18.88], [4.313, 1.479, 20.761], [1.413, 3.994, 18.472], [0.457, 10.501, 23.944], [0.459, 0.631, 15.427], [5.637, 6.487, 15.608], [5.365, 1.489, 15.705], [7.996, 2.158, 12.731], [9.394, 8.566, 17.96], [3.489, 8.467, 17.002], [4.054, 10.33, 15.862], [5.115, 7.858, 12.811], [0.6, 4.575, 11.76], [3.261, 1.836, 18.85], [3.572, 5.887, 14.636], [0.406, 10.085, 13.273], [4.582, 3.963, 19.896], [5.917, 7.73, 17.181], [0.277, 7.286, 14.339], [5.905, 9.408, 16.109], [1.331, 5.267, 14.754], [9.042, 3.283, 14.214], [2.272, 0.789, 16.248], [10.301, 9.229, 16.013], [0.21, 2.985, 15.602], [4.511, 6.879, 18.876], [7.922, 10.212, 17.827]]}, "run_times": ["melt and quench of 2 cells with the learned potential PET-MAD, 64 runs (167 atoms): 2,553 to 7,236 s each on 4 vCPUs (AMD EPYC, Intel Xeon).", "r²SCAN relaxation, 128 runs (167 atoms): 514 to 8,829 s each on 16 vCPUs (AMD EPYC, Intel Xeon).", "HSE06 single point, 4 runs (167 atoms): 463 to 1,348 s each on 16 vCPUs (AMD EPYC, Intel Xeon)."]}